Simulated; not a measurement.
{"formula": "Nb2Cr4Zn3C3", "space_group": "C2/c", "property": "electric field gradients and quadrupole couplings", "method": {"name": "r²SCAN", "program": "dft", "known_error": "In our tests on 74 crystals, none a known magnet or with a U, 83 quadrupole couplings lay typically 10% from the measured ones, but small ones can be far off, and in four salts with nearly degenerate d orbitals Fe's Mössbauer splittings were mostly 1.6 to 3 times too large."}, "notes": ["The gradients are for atoms at rest. Vzz is the tensor's principal value of largest size. A coupling is the size of eQVzz/h, for the isotope's tabulated quadrupole moment Q (Stone, IAEA, INDC(NDS)-0833, 2021). A site's number counts its element's sites in the structure's order.", "The gradients are those of the magnetic state, whose order, uneven filling of the orbitals or slight distortion can give a site a gradient or an asymmetry that the structure's symmetry forbids. Where it makes a site's atoms differ, the largest is given. An NQR line leaves out the hyperfine field of that order, which would split it.", "The remaining notes are on the crystal's structure and ground state.", "r²SCAN puts the magnetic metals Cr, Fe and Co too low in energy beside many of their compounds, so one that has been made can seem unstable, most of all where that element is among its competing phases.", "r²SCAN can give a metal moments that are too large, or that the real one lacks, and can choose the wrong order."], "structure": {"cell": {"a": 8.835, "b": 5.1, "c": 13.045, "beta": 103.07}, "sites": [["Nb", "8f", 0.0453, 0.0826, 0.8911], ["Cr", "8f", 0.1088, 0.4127, 0.0774], ["Cr", "8f", 0.2263, 0.4181, 0.4227], ["Zn", "4e", 0, 0.4442, 0.25], ["Zn", "8f", 0.2366, 0.1525, 0.2505], ["C", "4c", 0.25, 0.25, 0], ["C", "8f", 0.083, 0.2489, 0.4998]], "relaxed_in": "r²SCAN", "starting_structure": "a calculated one from the Open Quantum Materials Database"}, "values": {"sites": {"Nb": {"Vzz_1e21_V_per_m2": 1.7, "asymmetry": 0.64, "Vzz_axis": "at 42° to its shortest bond (to C)", "isotope": "93Nb", "quadrupole_coupling_size_MHz": 13.2, "highest_NQR_line_MHz": 2.12}, "Cr1": {"Vzz_1e21_V_per_m2": -1.18, "asymmetry": 0.48, "isotope": "53Cr", "quadrupole_coupling_size_MHz": 4.3, "highest_NQR_line_MHz": 2.23}, "Cr2": {"Vzz_1e21_V_per_m2": -1.29, "asymmetry": 0.36, "isotope": "53Cr", "quadrupole_coupling_size_MHz": 4.66, "highest_NQR_line_MHz": 2.38}, "Zn1": {"Vzz_1e21_V_per_m2": -4.75, "asymmetry": 0.47, "isotope": "67Zn", "quadrupole_coupling_size_MHz": 14.0, "highest_NQR_line_MHz": 4.04}, "Zn2": {"Vzz_1e21_V_per_m2": -5.03, "asymmetry": 0.45, "isotope": "67Zn", "quadrupole_coupling_size_MHz": 14.8, "highest_NQR_line_MHz": 4.3}, "C1": {"Vzz_1e21_V_per_m2": 0.6, "asymmetry": 0.04}, "C2": {"Vzz_1e21_V_per_m2": 0.42, "asymmetry": 0.69}}}, "ground_state": {"method": "r²SCAN", "program": "dft", "energy_above_hull_meV_per_atom": 45, "magnetic_order": "antiferromagnetic"}, "notes_on_the_results": {"notes": ["By Löwdin's projections, Nb's d orbitals hold 4.26 electrons, and dxy + dx²−y² − (dxz + dyz)/2 − dz² is −0.03, with z along the axis of Vzz. These counts move charge from anions to cations, so they compare only between sites with like neighbours, and to about 0.03 electron. A positive imbalance makes Vzz more positive, but uneven p orbitals, which aren't counted, often outweigh it.", "At Cr1, Cr2, Zn1, Zn2, C1 and C2, a coarser mesh of k-points may change the gradient by up to a quarter, or by 0.04 × 10²¹ V/m² where it is small."]}, "run_times": {"this_property": ["r²SCAN single point with electric field gradients, 2 runs (24 atoms, spin-polarised): 1.9 min (300 k-points) and 8.6 min (735 k-points) on 16 vCPUs.", "r²SCAN single point (24 atoms, 300 k-points, spin-polarised): 3.0 min on 16 vCPUs (AMD EPYC).", "Together these used 3.6 vCPU-hours."]}}